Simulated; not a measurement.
{"series": "the step H in the O vacancy → the vacancy + H on a nearby anion, in a cell of charge +1, at the O vacancy of amorphous SiO₂ in a stack of SiO₂ on the polar faces of GaN, by its depth at interface 1, the Ga face, (0001), of GaN under SiO₂", "what_changes": "its depth, and with it the local bonds and strain, which differ from site to site", "about": "These values are gathered from the members' own records, and the series may have further members that aren't given here. A pair of members is compared in the methods that have both. The methods disagree on it if two put it in opposite orders, each by more than any stated margin, and it's otherwise too close to tell if one is within that margin. Signs are counted likewise. A percentage is null where the mean size is within the margin. Agreement between methods doesn't show that they're right.", "quantities": [{"quantity": "the barrier from the start, in eV", "methods_and_checks": ["Plane-wave PAW DFT, with waves that fade out about a cutoff of 510 eV and end at 561, the one k-point (¼, ¼, ¼) and 0.01 eV of Gaussian smearing. A learned potential proposed each route, and r²SCAN and HSE06 each relaxed its ends and its elastic band, unless a member's note says otherwise. The other hybrids are single points on HSE06's path, and the other functionals on r²SCAN's. Each member has its own lowest route, so the partner atoms can differ, as well as what the series changes. A route has a start and an end. Each is this route's own local minimum, with the reactants or the products side by side, and their lowest form can lie well under it. Against 10 measured activation energies of H₂'s reaction with dangling bonds and of the H's loss, with zero-point terms, HSE06 was 0.35 eV off on average (16% of their size). That missed our marks, but beat predicting no change between like cases. The others' mean misses were: HISS 0.36 eV (17%), r²SCAN 0.39 eV (18%). At the Si and Ge of a channel, its barriers counted from H₂ in the gas were on average 0.33 eV too low (21%), and its energies to free an H atom 0.48 eV too high (18%). Some of the measured barriers count from H₂ dissolved in the oxide, which could move that first error by 0.1 eV (6%) either way. Those are all in Si, SiGe, SiC or SiO₂, and no other material's, passivant's or step's energy was checked."], "members": [{"member": "at a depth of 0.7 Å (O153, which was bonded to two Ga and one Si)", "HSE06": 2.27, "HISS": 2.5, "r²SCAN": 2.25}, {"member": "at a depth of 1.2 Å (O241, which was bonded to one Ga and one Si)", "note": "In r²SCAN another route's end, with the products placed otherwise, lies 0.18 eV under this one's, so the barrier from there is that much higher.", "HSE06": 2.45, "HISS": 2.7, "r²SCAN": 2.41}], "agreement": {"margin": 0.05, "all methods": {"on_each_member's_sign": {"agree": 2, "disagree": 0}, "on_each_pair's_order": {"agree": 1, "disagree": 0}}, "HISS against HSE06": {"on_each_member's_sign": {"agree": 2, "disagree": 0}, "on_each_pair's_order": {"agree": 1, "disagree": 0}, "mean_difference": 0.24, "mean_absolute_difference_as_percent_of_the_mean_size": 10.2, "mean_absolute_difference_in_changes_between_members_as_percent_of_their_mean_size": 11.1}, "r²SCAN against HSE06": {"on_each_member's_sign": {"agree": 2, "disagree": 0}, "on_each_pair's_order": {"agree": 1, "disagree": 0}, "mean_difference": -0.03, "mean_absolute_difference_as_percent_of_the_mean_size": 1.3, "mean_absolute_difference_in_changes_between_members_as_percent_of_their_mean_size": 11.1}}}, {"quantity": "the reverse barrier, in eV", "methods_and_checks": ["Plane-wave PAW DFT, with waves that fade out about a cutoff of 510 eV and end at 561, the one k-point (¼, ¼, ¼) and 0.01 eV of Gaussian smearing. A learned potential proposed each route, and r²SCAN and HSE06 each relaxed its ends and its elastic band, unless a member's note says otherwise. The other hybrids are single points on HSE06's path, and the other functionals on r²SCAN's. Each member has its own lowest route, so the partner atoms can differ, as well as what the series changes. A route has a start and an end. Each is this route's own local minimum, with the reactants or the products side by side, and their lowest form can lie well under it. Against 10 measured activation energies of H₂'s reaction with dangling bonds and of the H's loss, with zero-point terms, HSE06 was 0.35 eV off on average (16% of their size). That missed our marks, but beat predicting no change between like cases. The others' mean misses were: HISS 0.36 eV (17%), r²SCAN 0.39 eV (18%). At the Si and Ge of a channel, its barriers counted from H₂ in the gas were on average 0.33 eV too low (21%), and its energies to free an H atom 0.48 eV too high (18%). Some of the measured barriers count from H₂ dissolved in the oxide, which could move that first error by 0.1 eV (6%) either way. Those are all in Si, SiGe, SiC or SiO₂, and no other material's, passivant's or step's energy was checked."], "members": [{"member": "at a depth of 0.7 Å (O153, which was bonded to two Ga and one Si)", "HSE06": 1.69, "HISS": 1.82, "r²SCAN": 1.58}, {"member": "at a depth of 1.2 Å (O241, which was bonded to one Ga and one Si)", "note": "In r²SCAN another route's end, with the products placed otherwise, lies 0.18 eV under this one's, so the barrier from there is that much higher.", "HSE06": 1.5, "HISS": 1.57, "r²SCAN": 1.4}], "agreement": {"margin": 0.05, "all methods": {"on_each_member's_sign": {"agree": 2, "disagree": 0}, "on_each_pair's_order": {"agree": 1, "disagree": 0}}, "HISS against HSE06": {"on_each_member's_sign": {"agree": 2, "disagree": 0}, "on_each_pair's_order": {"agree": 1, "disagree": 0}, "mean_difference": 0.1, "mean_absolute_difference_as_percent_of_the_mean_size": 6.3, "mean_absolute_difference_in_changes_between_members_as_percent_of_their_mean_size": 31.6}, "r²SCAN against HSE06": {"on_each_member's_sign": {"agree": 2, "disagree": 0}, "on_each_pair's_order": {"agree": 1, "disagree": 0}, "mean_difference": -0.105, "mean_absolute_difference_as_percent_of_the_mean_size": 6.6, "mean_absolute_difference_in_changes_between_members_as_percent_of_their_mean_size": 5.3}}}, {"quantity": "the reaction energy, in eV", "methods_and_checks": ["Plane-wave PAW DFT, with waves that fade out about a cutoff of 510 eV and end at 561, the one k-point (¼, ¼, ¼) and 0.01 eV of Gaussian smearing. A learned potential proposed each route, and r²SCAN and HSE06 each relaxed its ends and its elastic band, unless a member's note says otherwise. The other hybrids are single points on HSE06's path, and the other functionals on r²SCAN's. Each member has its own lowest route, so the partner atoms can differ, as well as what the series changes. A route has a start and an end. Each is this route's own local minimum, with the reactants or the products side by side, and their lowest form can lie well under it. Against 10 measured activation energies of H₂'s reaction with dangling bonds and of the H's loss, with zero-point terms, HSE06 was 0.35 eV off on average (16% of their size). That missed our marks, but beat predicting no change between like cases. The others' mean misses were: HISS 0.36 eV (17%), r²SCAN 0.39 eV (18%). At the Si and Ge of a channel, its barriers counted from H₂ in the gas were on average 0.33 eV too low (21%), and its energies to free an H atom 0.48 eV too high (18%). Some of the measured barriers count from H₂ dissolved in the oxide, which could move that first error by 0.1 eV (6%) either way. Those are all in Si, SiGe, SiC or SiO₂, and no other material's, passivant's or step's energy was checked."], "members": [{"member": "at a depth of 0.7 Å (O153, which was bonded to two Ga and one Si)", "HSE06": 0.58, "HISS": 0.67, "r²SCAN": 0.67}, {"member": "at a depth of 1.2 Å (O241, which was bonded to one Ga and one Si)", "note": "In r²SCAN another route's end, with the products placed otherwise, lies 0.18 eV under this one's, so the barrier from there is that much higher.", "HSE06": 0.95, "HISS": 1.14, "r²SCAN": 1.01}], "agreement": {"margin": 0.05, "all methods": {"on_each_member's_sign": {"agree": 2, "disagree": 0}, "on_each_pair's_order": {"agree": 1, "disagree": 0}}, "HISS against HSE06": {"on_each_member's_sign": {"agree": 2, "disagree": 0}, "on_each_pair's_order": {"agree": 1, "disagree": 0}, "mean_difference": 0.14, "mean_absolute_difference_as_percent_of_the_mean_size": 18.3, "mean_absolute_difference_in_changes_between_members_as_percent_of_their_mean_size": 27.0}, "r²SCAN against HSE06": {"on_each_member's_sign": {"agree": 2, "disagree": 0}, "on_each_pair's_order": {"agree": 1, "disagree": 0}, "mean_difference": 0.075, "mean_absolute_difference_as_percent_of_the_mean_size": 9.8, "mean_absolute_difference_in_changes_between_members_as_percent_of_their_mean_size": 8.1}}}]}